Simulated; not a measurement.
{"conductor": "Au (fcc)", "space_group": "Fm-3m (225)", "shape": "a free-standing (111) film", "atoms_in_the_bare_cut's_repeat": "Au5", "cover_on_the_upper_face": "F", "nominal_thickness_nm_at_r²SCAN's_lattice": 1.19, "series": ["The (111) films of Au (fcc), with F on the upper face", "Covers on the 1.19 nm (111) film of Au (fcc)"], "about": "The ballistic conductance counts the channels that are open along the current, with the atoms at rest. It's the most that this perfect periodic structure could pass, with ideal contacts, and isn't a resistivity: a real line conducts far less once it's longer than a mean free path, and roughness can scatter its surface's states most.", "method": "Plane-wave PAW DFT in VASP, in r²SCAN, PBEsol, RPBE and PBEsol+SOC, at 450 eV, with the datasets F and Au, about 13 Å of vacuum and no dipole correction. The structure is r²SCAN's, and in PBEsol and RPBE it's scaled evenly to that method's own bulk volume, without being relaxed again. PBEsol+SOC adds spin–orbit coupling to PBEsol's converged potential, without further self-consistency. The self-consistent run, which gives the work function, has a Gaussian smearing of 0.06 eV, and k-points that span 96 Å or more. In its fixed potential we took the bands and their slopes at 288 k-points in r²SCAN. Our own script then continued each level linearly across its cell of that mesh, found the chemical potential at 300 K, and averaged the number of open channels over the electrons' energies. The bulk's values are calculated likewise, along the same direction. The nominal thickness is that of a layer that holds the conductor's atoms at the bulk's mean volume for an atom. The adsorption energy is over the bare film and half of a molecule of F2, at 0 K and with no zero-point energy, so a negative one binds. 1 fΩ m² is 10⁻¹⁵ Ω m², and one quantum is 77.5 µS.", "structure_found_by": "It's a flat cut through the crystal. It keeps r²SCAN's bulk lattice along its plane, in the shortest repeat. PBEsol relaxed all its atoms, both as cut and from a shaken start with no symmetry. The shaken one ended no lower, to within 4 meV, so r²SCAN then relaxed the other. Longer repeats and other packings weren't searched, so it needn't be the lowest form, and a real film might reconstruct or break up. One F atom in each 2 of those repeats was then set on the upper face at 6 places in turn, and the whole film was shaken and relaxed in PBEsol. Those ended up to 0.33 eV apart, and r²SCAN relaxed the lowest, in any symmetry that it nearly had and that cost it no energy. It did the same for the next that was over 0.02 eV higher, and this is the lower of the two. Other coverages, other orders and starts beneath the face weren't tried. The cover has one atom in every 2 repeats of the bare film, or 6.8 per nm². It's perfectly ordered, so it changes the bands but scatters nothing. Its atoms lie 2.9 Å apart, in rows that are 5.1 Å apart and run at 60° to [10-1] and 30° to [1-21]. r²SCAN's relaxation has 0.1 eV of smearing, and k-points that span 40 Å or more. With those it also tried a start with parallel moments and one with mixed signs. No moment of 0.1 μB stayed that lowers the cell by 3 meV, so the final runs start with no spin.", "tests": "Our sums gave free electrons' exact conductance within 1% in one, two and three dimensions, but they can miscount at a node or a small gap, usually upwards, unless the mesh there is very fine. Several metals' bulk conductances are within about 1% of those that a second code, our DFT code, gave by another method, and CoSi's and CuAl2's within 3%. A finer mesh moved most tested bulks' by at most about 1%. In seven films, of Cu, Ru, Mo, NiAl, MoP, CoSi and NbAs, a cutoff of 600 eV, 5 Å more vacuum, denser k-points or a finer mesh for the bands moved r²SCAN's conductance by at most 1.1%, its excess energy by 0.4% and its work function by 0.03 eV (0.7%). ", "lab_check": "The conductance hasn't been checked against measurements. The work functions missed our check, on 24 clean faces of ten elements, in films of 1.5 nm or more, against Derry, Kern and Worth's recommended values (as arXiv:1902.07811 quotes them). On average r²SCAN's were 0.28 eV (5.9%) off, PBEsol's 0.20 eV (4.2%) and RPBE's 0.41 eV (8.7%), mostly too low, where our mark was 5%. Their changes between faces were 38 to 43% off, against a mark of 35%, though about 89% had the right sign.", "results": {"r²SCAN": {"ballistic_conductance_along": {"[10-1]": {"in_quanta_of_2e2_over_h_per_nm_of_width": 10.1, "per_area_of_the_cross_section_per_fOhm_m2": 0.655, "the_bulk's_per_fOhm_m2": 0.902, "over_the_bulk's": 0.726, "over_the_bare_film's": 0.702, "quanta_with_the_chemical_potential_shifted_by_eV": {"-0.2": 9.4, "-0.1": 9.69, "+0.1": 10.3, "+0.2": 10.1}, "conductivity_over_the_bulk's_if_all_states_had_one_lifetime": 0.563}, "[1-21]": {"in_quanta_of_2e2_over_h_per_nm_of_width": 11.4, "per_area_of_the_cross_section_per_fOhm_m2": 0.742, "the_bulk's_per_fOhm_m2": 0.865, "over_the_bulk's": 0.857, "over_the_bare_film's": 0.862, "quanta_with_the_chemical_potential_shifted_by_eV": {"-0.2": 10.7, "-0.1": 11.0, "+0.1": 11.6, "+0.2": 11.4}, "conductivity_over_the_bulk's_if_all_states_had_one_lifetime": 0.719}}, "density_of_states_at_the_chemical_potential_per_eV_and_atom_of_the_conductor": 0.289, "the_bulk's_density_of_states": 0.27, "mean_of_the_two_faces'_work_functions_eV": 6.23, "adsorption_energy_eV_per_atom": -1.8}, "PBEsol": {"lengths_scaled_by": 0.9891, "ballistic_conductance_along": {"[10-1]": {"in_quanta_of_2e2_over_h_per_nm_of_width": 9.61, "per_area_of_the_cross_section_per_fOhm_m2": 0.632, "the_bulk's_per_fOhm_m2": 0.918, "over_the_bulk's": 0.688, "over_the_bare_film's": 0.674, "quanta_with_the_chemical_potential_shifted_by_eV": {"-0.2": 9.64, "-0.1": 9.62, "+0.1": 9.95, "+0.2": 9.96}, "conductivity_over_the_bulk's_if_all_states_had_one_lifetime": 0.53}, "[1-21]": {"in_quanta_of_2e2_over_h_per_nm_of_width": 10.9, "per_area_of_the_cross_section_per_fOhm_m2": 0.718, "the_bulk's_per_fOhm_m2": 0.883, "over_the_bulk's": 0.813, "over_the_bare_film's": 0.832, "quanta_with_the_chemical_potential_shifted_by_eV": {"-0.2": 11.3, "-0.1": 10.9, "+0.1": 11.3, "+0.2": 11.2}, "conductivity_over_the_bulk's_if_all_states_had_one_lifetime": 0.658}}, "density_of_states_at_the_chemical_potential_per_eV_and_atom_of_the_conductor": 0.295, "the_bulk's_density_of_states": 0.284, "mean_of_the_two_faces'_work_functions_eV": 6.18, "adsorption_energy_eV_per_atom": -1.62}, "RPBE": {"lengths_scaled_by": 1.0173, "ballistic_conductance_along": {"[10-1]": {"in_quanta_of_2e2_over_h_per_nm_of_width": 10.0, "per_area_of_the_cross_section_per_fOhm_m2": 0.64, "the_bulk's_per_fOhm_m2": 0.873, "over_the_bulk's": 0.733, "over_the_bare_film's": 0.711, "quanta_with_the_chemical_potential_shifted_by_eV": {"-0.2": 9.34, "-0.1": 9.49, "+0.1": 10.2, "+0.2": 9.99}, "conductivity_over_the_bulk's_if_all_states_had_one_lifetime": 0.57}, "[1-21]": {"in_quanta_of_2e2_over_h_per_nm_of_width": 11.2, "per_area_of_the_cross_section_per_fOhm_m2": 0.719, "the_bulk's_per_fOhm_m2": 0.836, "over_the_bulk's": 0.86, "over_the_bare_film's": 0.863, "quanta_with_the_chemical_potential_shifted_by_eV": {"-0.2": 10.5, "-0.1": 10.8, "+0.1": 11.4, "+0.2": 11.2}, "conductivity_over_the_bulk's_if_all_states_had_one_lifetime": 0.72}}, "density_of_states_at_the_chemical_potential_per_eV_and_atom_of_the_conductor": 0.321, "the_bulk's_density_of_states": 0.295, "mean_of_the_two_faces'_work_functions_eV": 6.04, "adsorption_energy_eV_per_atom": -1.42}, "PBEsol+SOC": {"lengths_scaled_by": 0.9891, "ballistic_conductance_along": {"[10-1]": {"in_quanta_of_2e2_over_h_per_nm_of_width": 9.52, "per_area_of_the_cross_section_per_fOhm_m2": 0.626, "the_bulk's_per_fOhm_m2": 0.917, "over_the_bulk's": 0.683, "over_the_bare_film's": 0.664, "quanta_with_the_chemical_potential_shifted_by_eV": {"-0.2": 9.74, "-0.1": 9.42, "+0.1": 9.82, "+0.2": 10.0}, "conductivity_over_the_bulk's_if_all_states_had_one_lifetime": 0.522}, "[1-21]": {"in_quanta_of_2e2_over_h_per_nm_of_width": 11.2, "per_area_of_the_cross_section_per_fOhm_m2": 0.733, "the_bulk's_per_fOhm_m2": 0.884, "over_the_bulk's": 0.83, "over_the_bare_film's": 0.839, "quanta_with_the_chemical_potential_shifted_by_eV": {"-0.2": 11.4, "-0.1": 11.0, "+0.1": 11.4, "+0.2": 11.4}, "conductivity_over_the_bulk's_if_all_states_had_one_lifetime": 0.676}}, "density_of_states_at_the_chemical_potential_per_eV_and_atom_of_the_conductor": 0.31, "the_bulk's_density_of_states": 0.3}}, "agreement_on_the_conductance_per_area": {"[10-1]": {"range_across_methods_as_percent_of_their_mean": 5, "it_is": "below the bulk's in every method"}, "[1-21]": {"range_across_methods_as_percent_of_their_mean": 3, "it_is": "below the bulk's in every method"}}, "inside_the_film": {"about": "In r²SCAN. The shares of the conductance along [10-1] weigh each state by its projections on the atoms' spheres, which favour d orbitals.", "layers": 5, "spacings_of_the_top_layers_in_the_bulk_and_here_A": [[2.383, 2.347], [2.383, 2.375], [2.383, 2.371]], "the_cover": {"atoms_per_nm2": 6.8, "height_over_the_conductor's_highest_atom_A": 1.56, "bonds_within_1.25_times_its_shortest_A": {"Au": [2.21, 2.22]}, "percent_of_the_conductance": 3.4}, "percent_of_the_conductance_by_layer_from_the_top": [["Au2", 16.3], ["Au2", 19.3], ["Au2", 20.1], ["Au2", 20.2], ["Au2", 20.7]]}, "structure_in_r²SCAN": {"repeat_A": [[4.3776, 2.5274, 0.0], [-1.4592, 2.5274, 0.0]], "currents'_directions": {"[10-1]": [1.0, 0.0, 0.0], "[1-21]": [0.0, -1.0, 0.0]}, "atoms_A": [["Au", 1.482, 0.872, 7.422], ["Au", 0.009, 0.021, 9.826], ["Au", 2.905, 1.702, 12.199], ["Au", 1.464, 0.807, 14.553], ["Au", 0.14, -0.189, 16.949], ["Au", 2.942, 3.399, 7.432], ["Au", 1.462, 2.549, 9.835], ["Au", 4.359, 4.207, 12.203], ["Au", 2.913, 3.365, 14.599], ["Au", 1.661, 2.475, 16.897], ["F", 0.782, 1.249, 18.511]]}, "run_times": ["r²SCAN relaxation of a bulk crystal, in VASP, 2 runs (1 atoms): 11 to 29 s each on 16 vCPUs (AMD EPYC, Intel Xeon).", "r²SCAN bands of a bulk crystal, in VASP (1 atoms): 140 s on 16 vCPUs (AMD EPYC).", "PBEsol relaxation of a bulk crystal, in VASP, 2 runs (1 atoms): 5 to 12 s each on 16 vCPUs (AMD EPYC).", "PBEsol bands of a bulk crystal, in VASP (1 atoms): 50 s on 16 vCPUs (AMD EPYC).", "RPBE relaxation of a bulk crystal, in VASP, 2 runs (1 atoms): 8 to 11 s each on 16 vCPUs (AMD EPYC).", "RPBE bands of a bulk crystal, in VASP (1 atoms): 76 s on 16 vCPUs (Intel Xeon).", "PBEsol bands with spin–orbit coupling of a bulk crystal, in VASP (1 atoms): 169 s on 16 vCPUs (Intel Xeon).", "PBEsol relaxation of a film, in VASP, 10 runs (5 to 11 atoms): 44 to 1,834 s each on 16 vCPUs (AMD EPYC, Intel Xeon).", "r²SCAN relaxation of a film, in VASP, 3 runs (5 to 11 atoms): 159 to 3,078 s each on 16 vCPUs (AMD EPYC, Intel Xeon).", "r²SCAN single point of a film, in VASP, 7 runs (5 to 11 atoms): 107 to 876 s each on 16 vCPUs (AMD EPYC, Intel Xeon).", "r²SCAN bands of a film, in VASP, 2 runs (5 to 11 atoms): 216 to 4,052 s each on 16 vCPUs (AMD EPYC, Intel Xeon).", "r²SCAN single point of a bulk crystal, in VASP (1 atoms): 215 s on 16 vCPUs (AMD EPYC).", "PBEsol bands of a film, in VASP, 2 runs (5 to 11 atoms): 96 to 1,164 s each on 16 vCPUs (AMD EPYC, Intel Xeon).", "PBEsol single point of a bulk crystal, in VASP (1 atoms): 62 s on 16 vCPUs (AMD EPYC).", "RPBE bands of a film, in VASP, 2 runs (5 to 11 atoms): 227 to 3,117 s each on 16 vCPUs (AMD EPYC).", "RPBE single point of a bulk crystal, in VASP (1 atoms): 89 s on 16 vCPUs (AMD EPYC).", "PBEsol bands with spin–orbit coupling of a film, in VASP, 2 runs (5 to 11 atoms): 335 to 2,924 s each on 16 vCPUs (AMD EPYC).", "PBEsol relaxation of a film, in VASP, which ended unfinished (11 atoms): 1,482 s on 16 vCPUs (AMD EPYC).", "r²SCAN relaxation of a molecule, in VASP, 2 runs (2 atoms): 22 to 31 s each on 16 vCPUs (AMD EPYC).", "r²SCAN single point of a molecule, in VASP (2 atoms): 42 s on 16 vCPUs (AMD EPYC).", "PBEsol single point of a film, in VASP (5 atoms): 221 s on 16 vCPUs (AMD EPYC).", "PBEsol relaxation of a molecule, in VASP, 2 runs (2 atoms): 6 to 47 s each on 16 vCPUs (AMD EPYC).", "PBEsol single point of a molecule, in VASP (2 atoms): 12 s on 16 vCPUs (AMD EPYC).", "RPBE single point of a film, in VASP (5 atoms): 107 s on 16 vCPUs (AMD EPYC).", "RPBE relaxation of a molecule, in VASP, 2 runs (2 atoms): 8 to 17 s each on 16 vCPUs (AMD EPYC).", "RPBE single point of a molecule, in VASP (2 atoms): 12 s on 16 vCPUs (AMD EPYC)."]}